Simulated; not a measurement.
{"formula": "Ba3CaRuO6", "space_group": "R-3c", "property": "refractive index and optical absorption", "method": {"name": "r²SCAN by independent particles, moved to HSE06's gap, without excitons, local fields, phonons or spin–orbit coupling", "program": "dft", "known_error": "We have no test on magnets, and in our tests on 54 other crystals with direct gaps over 1.2 eV, it missed the refractive index measured below the gap by 3% on average."}, "notes": ["The onsets share the error of HSE06's gap. In our one test on a magnet of a 4d or 5d metal HSE06's gap was about 2 eV wider than the measured one, and in 44 magnetic insulators of 3d metals it missed by 0.7 eV on average.", "The remaining notes are on the crystal's structure and ground state.", "r²SCAN can choose the wrong magnetic order, or give one to a crystal that really has none."], "caution": "Some of these results are doubtful; see the notes after them.", "values": {"refractive_index_at_long_wavelengths": 2.09, "electronic_permittivity": 4.38, "refractive_index_at_589_nm": 2.13, "refractive_index_at_589_nm_by_polarisation": {"across c": 2.12, "along c": 2.17}, "birefringence_at_long_wavelengths": 0.059, "birefringence_at_589_nm": 0.053, "abbe_number": null, "onset_of_direct_absorption_at_1_per_μm_eV": 1.98, "onset_above_band_gap_eV": 0.14, "onset_of_direct_absorption_at_10_per_μm_eV": 4.1, "direct_absorption_at_589_nm_per_μm": 0.95, "efficiency_of_an_ideal_solar_cell_0.5_μm_thick_by_direct_absorption_percent": 9.0}, "structure": {"cell": {"a": 10.308, "c": 11.613}, "sites": [["Ba", "18e", 0.361, 0, 0.25], ["Ca", "6a", 0, 0, 0.25], ["Ru", "6b", 0, 0, 0], ["O", "36f", 0.0198, 0.1686, 0.3956]], "relaxed_in": "r²SCAN", "starting_structure": "a guess, made by putting other elements into another crystal's structure, and relaxing or resizing it with learned potentials"}, "ground_state": {"method": "r²SCAN", "program": "dft", "energy_above_hull_meV_per_atom": 0, "magnetic_order": "antiferromagnetic"}, "notes_on_the_results": {"notes": ["Every transition is moved up by 1.42 eV, which makes the least direct gap 1.84 eV, as in HSE06. That is also its band gap, to within 0.02 eV.", "The transition across r²SCAN's least direct gap, at Γ, is forbidden or nearly so: its Kane energy 2|p|²/m is under 0.01 eV. No transition at that point up to 3.0 eV higher has a mean Kane energy of 1 eV.", "Some polarisation reaches 1 per μm at 1.92 eV, and at 2.00 eV all of them do, a spread of 0.09 eV. By axis, it is first reached at 2.00 eV across c and 1.92 eV along c.", "Up to 9 eV, the mean ε₂, smoothed, has 7 peaks, of which the lowest in energy and the most prominent are 0.18 at 2.0 eV, 2.5 at 4.9 eV, 4.6 at 6.9 eV and 6.2 at 7.9 eV.", "Light of 589 nm lies above the direct gap, so the index there is the real part of a complex one, which we haven't tested and which can change fast with the wavelength. The mean index rises by 0.0411 from 656 to 486 nm, for an Abbe number of 27.5, which doesn't count, since the crystal absorbs at or near those wavelengths.", "Sunlight (AM1.5G) offers 18.7 mA/cm² above the band gap of 1.83 eV, of which a film 500 nm thick on a mirror, with no reflection at its front, absorbs 6.5. With only the radiative loss of a perfect absorber with that gap, a film's efficiency would be 9.0%. That is as uncertain as the absorption near the edge.", "The shift exceeds the gap that it corrects, so the strength of the absorption near the edge is uncertain. Where that absorption is strong, the index is uncertain too, even at long wavelengths. In a magnet one shift for all transitions is crude, and those within an ion's own shell, which colour many such crystals, are missing.", "HSE06 can hold up moments and open a false gap in a compound of a 4d or 5d metal that is really a metal, as many ruthenates and molybdates are.", "The remaining notes are on the crystal's structure and ground state.", "Without a U, the gap in r²SCAN of a compound with moments on an open d shell can be several times too narrow.", "The ground state leaves out spin–orbit coupling, which is strong on Ru, and can change or remove the moments, and with them the order and any gap."]}, "run_times": {"this_property": ["HSE06 single point with band energies (22 atoms, 3×3×3 k-mesh, bands at 4 k-points, spin-polarised): 89 s on 16 vCPUs (AMD EPYC).", "r²SCAN single point with independent-particle optics, 2 runs (22 atoms, 112 k-points, spin-polarised): 29 s (1 k-point for the optics, 76 empty bands) and 13 min (123 empty bands) on 16 vCPUs (AMD EPYC).", "Together these used 4.1 vCPU-hours."]}}